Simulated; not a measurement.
{"formula": "TaCoRh", "space_group": "P6_3/mmc", "property": "Bader charges", "method": {"name": "r²SCAN, with Bader's analysis of the density", "program": "our DFT code", "known_error": "In our tests on over 100 crystals, our DFT code's and VASP's mean charges of an element differed by 0.01 e in the median, and by about 0.3 e at most, in perchlorates, where our DFT code's match a calculation with all the electrons."}, "notes": ["A Bader charge is not an oxidation state: in a salt it's usually smaller, and in an alloy it also counts how the atoms share the space.", "Our own script averages the atoms' charges, and gives any maximum of the density on a bond between two like atoms of a non-metal or metalloid to those atoms.", "Electrons between the atoms, as in an electride, count as an atom's unless the density has a maximum there.", "The values leave out spin–orbit coupling.", "The remaining notes are on the crystal's structure and ground state.", "r²SCAN puts the magnetic metals Cr, Fe and Co too low in energy beside many of their compounds, so one that has been made can seem unstable, most of all where that element is among its competing phases.", "r²SCAN can give a metal moments that are too large, or that the real one lacks, and can choose the wrong order."], "values": {"mean_charges_e": {"Ta": 1.39, "Co": -0.54, "Rh": -0.85}, "mean_basin_volumes_Å3": {"Ta": 12.7, "Co": 12.3, "Rh": 16.3}}, "structure": {"cell": {"a": 4.243, "c": 5.296}, "sites": [["Ta", "2c", "1/3", "2/3", 0.25], ["Co", "2d", "1/3", "2/3", 0.75], ["Rh", "2a", 0, 0, 0]], "relaxed_in": "r²SCAN", "starting_structure": "a calculated one from the Alexandria database"}, "ground_state": {"method": "r²SCAN", "program": "our DFT code", "energy_above_hull_meV_per_atom": 50, "magnetic_order": "antiferromagnetic"}, "run_times": {"this_property": ["Our DFT code, r²SCAN single point with Bader charges (6 atoms, 1,440 k-points, spin-polarised): 1.8 min on 4 vCPUs (AMD EPYC)."]}}